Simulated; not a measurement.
{"formula": "LiLuSe2", "space_group": "R-3m", "property": "effective masses", "method": {"name": "r²SCAN without spin–orbit coupling or phonons, as the bare bands' conductivity masses, averaged over each edge's carriers at 300 K", "program": "The DFT code and BoltzTraP2 26.3.1", "known_error": "In our tests against HSE06 with spin–orbit coupling, r²SCAN's mean masses were 8% off for the electrons of 12 semiconductors and 13% off for the holes of nine, which were mostly too light."}, "notes": ["A carrier's mass is the harmonic mean over directions.", "The distance to the next band is the least at one k-point, among the states within 0.1 eV of the edge.", "Coordinates of k are in the reciprocal axes of the conventional cell.", "The remaining notes are on the crystal's structure and ground state.", "The gap in r²SCAN is typically 20 to 30% too narrow, by our tests."], "caution": "The crystal's structure or ground state is in some doubt; see the notes after the results.", "structure": {"cell": {"a": 3.98, "c": 19.406}, "sites": [["Li", "3a", 0, 0, 0], ["Lu", "3b", 0, 0, 0.5], ["Se", "6c", 0, 0, 0.2492]], "relaxed_in": "r²SCAN", "starting_structure": "a calculated one, made by putting other elements into a structure from the Materials Project or the Crystallography Open Database and relaxing it with the learned potential PET-OMat"}, "values": {"electron_mass_mₑ": 0.44, "electron_masses_by_direction_mₑ": {"in the ab plane": 0.39, "along c": 0.57}, "electron_density_of_states_mass_mₑ": 1.2, "effective_density_of_conduction_states_at_300_K_per_cm3": 3.2e+19, "conduction_bottom_at": "zone-boundary point k = (0, 0.5, 1)", "distance_to_the_next_conduction_band_eV": 2.51, "hole_mass_mₑ": 0.78, "hole_masses_by_direction_mₑ": {"in the ab plane": 1.2, "along c": 0.46}, "hole_density_of_states_mass_mₑ": 2.4, "effective_density_of_valence_states_at_300_K_per_cm3": 9.3e+19, "valence_top_at": "near k = (0.05, 0.05, 0)", "distance_to_the_next_valence_band_eV": 0.0}, "ground_state": {"method": "r²SCAN", "program": "dft", "energy_above_hull_meV_per_atom": 0, "magnetic_order": "none"}, "notes_on_the_results": {"notes": ["The remaining notes are on the crystal's structure and ground state.", "Learned potentials relaxed some other structures of this formula and put them higher, and DFT didn't calculate them, so one may still be lower."]}, "run_times": {"this_property": ["r²SCAN single point with band energies, 6 runs (4 atoms, 108 k-points): from 4 s (bands at 88 k-points) to 10 s (bands at 320 k-points) on 4 vCPUs (AMD EPYC), summing to 39 s.", "BoltzTraP2, band interpolation and Boltzmann transport (4 atoms, 4 bands, 553 irreducible k-points): 10 s on 4 vCPUs (AMD EPYC).", "Together these used 3.3 vCPU-minutes."]}}